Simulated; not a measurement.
{"formula": "WRu3", "space_group": "P6_3/mmc", "property": "Raman spectrum", "method": {"name": "harmonic modes at Γ, from force constants by perturbation theory in r²SCAN", "program": "The DFT code, with our own scripts for the modes and their symmetries", "known_error": "In our tests on 8 metals, half of 23 measured Raman lines were met within 2.1%, but three were 13 to 15% off."}, "notes": ["The lines' areas aren't calculated.", "The k-points can move a metal's low modes far: in our tests a denser mesh raised one by half in one metal, and made a large imaginary one real in another.", "The values leave out spin–orbit coupling."], "caution": "Some of these results are doubtful; see the notes after them.", "values": {"lines_allowed_by_symmetry": 5, "strongest_line_cm-1": null, "strongest_line_percent_of_area": null, "strongest_line_efficiency_1e-9_per_cm_per_sr": null, "total_efficiency_1e-9_per_cm_per_sr": null, "lines": [{"frequency_cm-1": 97, "symmetry": "E2g", "kinetic_energy_and_motion": "W 85%"}, {"frequency_cm-1": 153, "symmetry": "E1g", "kinetic_energy_and_motion": "Ru 100%"}, {"frequency_cm-1": 154, "symmetry": "E2g", "kinetic_energy_and_motion": "Ru 98%"}, {"frequency_cm-1": 180, "symmetry": "E2g", "kinetic_energy_and_motion": "Ru 88%"}, {"frequency_cm-1": 250, "symmetry": "A1g", "kinetic_energy_and_motion": "Ru 100%"}], "optical_modes_by_where_symmetry_allows_them": {"Raman": "A1g + E1g + 3E2g", "infrared": "A2u + 2E1u", "neither Raman nor infrared": "A2g + 2B1g + B1u + B2u + E2u"}}, "structure": {"cell": {"a": 5.468, "c": 4.338}, "sites": [["W", "2c", "1/3", "2/3", 0.25], ["Ru", "6h", 0.8333, 0.6666, 0.25]], "relaxed_in": "r²SCAN", "starting_structure": "a calculated one from the Materials Project"}, "ground_state": {"method": "r²SCAN", "program": "dft", "energy_above_hull_meV_per_atom": 0, "magnetic_order": "none"}, "notes_on_the_results": {"notes": ["In r²SCAN the crystal has no gap, so any laser would be in resonance.", "A separate calculation of its harmonic spectrum, by frozen waves, found no imaginary mode at its own wavevectors."]}, "run_times": {"this_property": ["r²SCAN DFPT Γ-point phonons with their ground state (8 atoms, 972 k-points): 5.1 min on 16 vCPUs (AMD EPYC)."]}}